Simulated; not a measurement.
{"formula": "TiFeSi", "space_group": "P-62m", "property": "altermagnetism and spin splitting", "method": {"name": "r²SCAN", "program": "dft", "known_error": "Its classing of a given order agreed with a second analysis for all 137 antiferromagnets in our tests, so it is as sure as the calculated order and structure."}, "notes": ["The remaining notes are on the crystal's structure and ground state.", "r²SCAN can give a metal moments that are too large, or that the real one lacks, and can choose the wrong order."], "caution": "The crystal's structure or ground state is in some doubt; see the notes after the results.", "structure": {"cell": {"a": 6.411, "c": 3.334}, "sites": [["Ti", "3f", 0.408, 0, 0], ["Fe", "3g", 0.7458, 0, 0.5], ["Si", "1a", 0, 0, 0], ["Si", "2d", "1/3", "2/3", 0.5]], "relaxed_in": "r²SCAN", "starting_structure": "a calculated one from the Alexandria database"}, "values": {"is_altermagnet": false, "largest_spin_moment_within_a_sphere_μB": 2.0}, "ground_state": {"method": "r²SCAN", "program": "dft", "energy_above_hull_meV_per_atom": 0, "magnetic_order": "antiferromagnetic"}, "notes_on_the_results": {"notes": ["In the calculated order, spins are opposed in 2/3 of the Fe–Fe pairs at 2.82 Å and in none at 3.33 Å. The real crystal's pattern can be another.", "It isn't an altermagnet, since a translation takes one spin's atoms to the other's, which makes the two spins' bands the same at every k-point. None of the orders that were searched is one.", "The remaining notes are on the crystal's structure and ground state.", "A non-collinear magnetic order, of which none was calculated, is likely to be lower.", "In its magnetic order, a distortion strains the crystal by up to 0.6% and shifts atoms by up to 0.02 Å, which is averaged out in the structure that is given."]}}